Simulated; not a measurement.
{"formula": "NaFe3Al6Si6O21(BO3)3F", "space_group": "R3m", "property": "a calculation that gave no result", "of": {"calculation": "a search for hops in a learned potential", "settings": {"ion": "Na", "by": "interstitial"}}, "method": {"name": "a search for hops in a learned potential, for the crystal as relaxed in r²SCAN+U (U = 2.5 eV on Fe)", "program": "UPET 0.3.1, and the DFT code"}, "notes": ["The remaining notes are on the crystal's structure and ground state.", "In our tests on oxides, the gap in r²SCAN with a U missed measured ones by 0.5 eV on average, and was about as often too wide as too narrow.", "r²SCAN+U can choose the wrong magnetic order, or give one to a crystal that really has none."], "caution": "The crystal's structure or ground state is in some doubt; see the notes after the results.", "structure": {"cell": {"a": 15.879, "c": 7.199}, "sites": [["Na", "3a", 0, 0, 0.0031], ["Fe", "9b", 0.0687, 0.9313, 0.604], ["Al", "18c", 0.0338, 0.4076, 0.2804], ["Si", "18c", 0.0007, 0.1919, 0.2194], ["B", "9b", 0.2226, 0.7774, 0.4327], ["O", "9b", 0.0907, 0.9093, 0.1373], ["O", "9b", 0.1335, 0.8665, 0.6949], ["O", "9b", 0.2393, 0.7607, 0.8092], ["O", "9b", 0.2726, 0.7274, 0.403], ["O", "18c", 0.0047, 0.1939, 0.4434], ["O", "18c", 0.0465, 0.3808, 0.8091], ["O", "18c", 0.1235, 0.3967, 0.4448], ["F", "3a", 0, 0, 0.4463]], "relaxed_in": "r²SCAN+U (U = 2.5 eV on Fe)", "starting_structure": "a calculated one from the Materials Project"}, "ground_state": {"method": "r²SCAN+U", "program": "dft", "energy_above_hull_meV_per_atom": 14, "magnetic_order": "ferrimagnetic", "kind_of_order_is_decided_in_this_method": false}, "notes_on_the_results": {"notes": ["No barrier is given for interstitial Na, since the search in the learned potential failed to reach the saddle of a hop that may decide the barrier. So DFT had no sound path to calculate. The search ran in the learned potential PET-OMat, in a supercell of 100 atoms that repeats every 10.3 Å, with the crystal's lattice held. The interstitial and its saddles were then relaxed again in a cell of 300 atoms (14.4 Å), whose energies are given. The potential has no notion of charge. The interstitial can rest in several forms. Form A is at (0.01, 0.51, 0.66), with 5 O at 2.24 to 2.54 Å, 4 more O at 2.75 to 2.78 Å and 4 Si at 2.81 to 2.93 Å. Form B, which is 1.98 eV higher, is at (0.06, 0.11, 0.51), with 1 F at 2.06 Å and 4 O at 2.12 to 2.37 Å (1 atom of Fe has moved 1.8 Å). Form C, which is 2.35 eV higher, is at (0.00, 0.00, 0.21), with 1 F at 1.97 Å, 6 O at 2.43 to 2.64 Å and 1 Na at 2.15 Å. Energies are counted from the interstitial's lowest form. The interstitial's lowest hops are one from form A to form C, in which 2 atoms move together, by 4.42 and 1.52 Å, with its saddle at 2.35 eV; one from form A to form C, of 4.67 Å, at 2.35 eV; one from form B to form C, of 2.63 Å, at 3.28 eV; one from form A to form B, in which 2 atoms move, but not in step, by 4.42 and 3.96 Å, at 3.28 eV; one from form B to form B, of 2.63 Å along a, at 3.30 eV. Of 16 candidate hops, 14 were followed to a saddle, and 2 of those proved to be several hops in a row. The search dropped 1 of the 16 beforehand, for lying over about 5 eV halfway or for sliding to another resting place. As the potential relaxes them, without DFT, the hops that it followed to a saddle cross the crystal in all three directions at 3.86 eV, which is at best an upper limit. That figure doesn't count as a value. Halfway along, and roughly relaxed by the potential in the smaller cell, one hop whose saddle wasn't reached lies at 1.91 eV. The search broke down there, so that is no result. Its band had its highest image at 6.31 eV when given up, which is no result either. Every barrier, place, length and energy here, but the perfect crystal's, comes from structures that the learned potential relaxed and DFT didn't. Fixed settings of the search for hops, unless a run says otherwise: BFGS relaxes the defect's forms to 0.015 eV/Å or for 150 steps, whichever comes first. Each hop is first relaxed halfway along, in up to 5 of the roomiest ways past the atoms in between. Only hops that may bear on a barrier, and a few more, get a band, by one of those ways. Another way gets one only if its middle lies below that band's top, so a lower way can be missed. A band starts with 5 to 9 images between its ends, and has springs of 1 eV/Å² and the improved tangent. FIRE moves it to 0.3 eV/Å or for 25 steps, and then, with its top image climbing and looser limits for the others, to 0.04 eV/Å or for 80 steps. A band that passes a resting place is split there. A top image that hasn't settled is then moved on its own, by BFGS. A hop is given up if its ends relax to other places, if over 0.12 eV/Å is left on its top image, or if an atom jumps over 2.2 Å between images. In a larger cell BFGS relaxes each form and saddle to 0.01 eV/Å or for 110 steps, with a saddle kept from moving along its unstable mode, or along its band if none is found. It counts as lost there if its fastest atom's distance to one of its 4 nearest neighbours changes by over 0.3 Å. Any band still running 120 minutes into the search is stopped, and so is any relaxation at 180 minutes. Fixed settings of the denser bands in PET-OMat: up to 12 hops that still have no saddle, and may decide the easiest path or the barrier that was asked for, get such bands from two starts, and keep the lower. Those have 7 to 35 images between their ends, whatever number the run has set, and springs of 5 eV/Å². FIRE moves them whole for up to 250 steps, and only then do their top images climb, by BFGS. They are given up 220 minutes into the search, and in this potential the search's other two limits on time are 180 minutes longer than usual. Within one search, any second potential only recalculates the energies, with no atom moved, and its figures aren't given here.", "The remaining notes are on the crystal's structure and ground state.", "The magnetic order is undecided, since the lowest states are too close to rank with confidence.", "A non-collinear magnetic order, of which none was calculated, is likely to be lower."]}, "run_times": {"this_calculation": ["The learned potential PET-OMat, relaxations and nudged elastic bands for an interstitial's hops, then single points of the smaller cell in MACE-MPA-0 (101 atoms, at least 14 paths, minima and saddles relaxed again with 301 atoms): 4.4 h on 16 vCPUs (AMD EPYC)."]}}